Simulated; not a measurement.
{"formula": "AgAlS2", "space_group": "I-42d", "property": "an insulator's quasiparticle gap, as photoemission measures it", "method": {"name": "G₀W₀, starting from the crystal as relaxed in r²SCAN", "program": "dft", "settings": {"start": "HSE06"}, "as_run": ["G₀W₀ from HSE06, by the DFT code, on the structure that r²SCAN relaxed in the DFT code, with the screening's full dependence on frequency and without spin–orbit coupling or phonons."], "by_quantity": ["band gap, least direct gap: G₀W₀ from HSE06"], "in_general": "One step of many-body perturbation theory corrects a starting functional's band edges for screened exchange and correlation. Excitons, phonons and spin–orbit coupling, which usually lower absorption edges, are left out. Started from r²SCAN it averaged 0.1 eV above 24 simple solids' measured gaps, and started from HSE06 0.3, scattering by 0.2. Those tests extrapolated the basis, where this calculation takes the DFT code's correction for it, and their errors needn't hold where compact d or f levels form a band edge. The DFT code calculates the quasiparticle levels. Our own scripts extrapolate them in k-points, apply the DFT code's correction for the incomplete basis, interpolate the corrections onto the crystal's denser bands, and for heavy atoms may estimate spin–orbit coupling from its effect in r²SCAN."}, "notes": ["G₀W₀ from HSE06, by the DFT code, on the structure that r²SCAN relaxed in the DFT code, with the screening's full dependence on frequency and without spin–orbit coupling or phonons."], "caution": "Some of these results are doubtful; see the notes after them.", "structure": {"cell": {"a": 5.732, "c": 10.34}, "sites": [["Ag", "4a", 0, 0, 0], ["Al", "4b", 0, 0, 0.5], ["S", "8d", 0.2953, 0.25, 0.125]], "relaxed_in": "r²SCAN", "starting_structure": "a measured one from the Crystallography Open Database"}, "values": {"band_gap_by_G₀W₀_from_HSE06_in_eV": 3.89, "least_direct_gap_by_G₀W₀_from_HSE06_in_eV": 3.89, "excess_of_the_least_direct_gap_over_the_band_gap_by_G₀W₀_from_HSE06_in_eV": 0}, "notes_on_the_results": {"notes": ["Band gap by G₀W₀: 3.89 eV, direct, at Γ. Other k-points, in another valley or along a flat band, lie so near an edge in energy that whether the gap is direct is too close to tell. Taken at face value, the valence band is about as high at a point near k = (0.57, 0, 0) as at Γ. In r²SCAN the valence-band top is at a point near k = (0.57, 0, 0), where G₀W₀'s band is too near its own top to tell which is higher. Here k is in the reciprocal axes of the conventional cell.", "In HSE06, G₀W₀'s two edge states lie 3.17 eV apart. With bare exact exchange in place of HSE06's exchange and correlation they would lie 9.8 eV apart, so screening takes back 5.9 eV. The quasiparticles' weights Z are 0.79 at the top and 0.83 at the bottom.", "Convergence: 32 k-points, with the screening and the empty bands cut off at 100 eV, give an unconverged 3.54 eV between the final edge states. Extrapolating the mesh, from 16 and 32 points, changes that by 0.00 eV. The DFT code's own correction for the incomplete basis, taken from two further runs on that finer mesh, one without it and one with it and with the program's own choice of bands and screening cutoff, changes those states' separation by +0.35 eV. The numerical error is about ±0.25 eV, mostly from the basis. That error's share from the basis isn't measured for this crystal, but is taken as 40% of the correction, and at least 0.25 eV.", "The compact d levels of Ag converge very slowly with the basis in GW, so where they form a band edge, the gap rests on the DFT code's correction for that basis, and may be off by a few tenths of an eV. Spin–orbit coupling changes r²SCAN's gap by under 0.02 eV."], "on_the_method": {"caveats": ["The compact d levels of Ag converge very slowly with the basis in GW, so where they form a band edge, the gap rests on the DFT code's correction for that basis, and may be off by a few tenths of an eV.", "The numerical error is about ±0.25 eV, mostly from the basis. That error's share from the basis isn't measured for this crystal, but is taken as 40% of the correction, and at least 0.25 eV."], "uncertainty_of_the_calculation": {"band gap": "0.25 eV"}}}, "run_times": {"this_calculation": ["G₀W₀@HSE06 quasiparticle energies with their ground state, 2 runs (8 atoms, 420 bands, 100 eV screening cutoff): 39 s (16 k-points) and 76 s (32 k-points) on 4 vCPUs (Intel Xeon).", "G₀W₀@HSE06 quasiparticle energies without the basis correction, with their ground state (8 atoms, 32 k-points, 420 bands, 100 eV screening cutoff): 49 s on 4 vCPUs (Intel Xeon).", "G₀W₀@HSE06 quasiparticle energies with the basis correction, with their ground state (8 atoms, 32 k-points, 257 bands, 101 eV screening cutoff): 41 s on 4 vCPUs (Intel Xeon).", "r²SCAN single point with band energies, 2 runs (8 atoms, 75 k-points): 6 s (bands at 1 k-point) and 7 s (bands at 5 k-points) on 4 vCPUs (Intel Xeon).", "r²SCAN+SOC single point with band energies (8 atoms, 75 k-points, with a search for the band edges over many further k-points): 9 s on 16 vCPUs (AMD EPYC).", "Together these used 17 vCPU-minutes."]}}